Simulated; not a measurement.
{"formula": "CaB2C2", "space_group": "I4/mcm", "property": "point defect", "of": {"defect": "Ca vacancy"}, "method": {"name": "HSE06 supercell at one k-point, with the atoms held where r²SCAN left them after a search in PBEsol, and corrected for its size", "program": "VASP 6.6.1, with our DFT code for the band gap and the permittivities, and pydefect 0.10.1 for the correction", "known_error": "This sort of defect wasn't checked systematically, but donors' levels deeper than 0.1 eV were 0.3 eV from measured ones on average, and anion vacancies' 0.5 eV."}, "notes": ["Charges from +2 to −2 were calculated, in a supercell of 80 atoms whose images lie 10.6 Å apart. There, at one mean-value k-point, away from Γ, VASP relaxed eight defect structures with PBEsol, and then, with r²SCAN, the best at each charge that the defect held. A relaxation stops, often at its first step in the second functional, once it is predicted to gain under 4 meV more in the first or 8 meV in the second, and that gain is counted. One that runs out of steps may have up to 50 meV left. The size correction (after Kumagai and Oba) uses a static permittivity of 16 to 20 by axis.", "At a charge of 0 or above, the vacancy's holes can bond the anions around it in many ways. So further starting structures brought those anions together, or moved one towards the empty site. The most promising new structures, if any, were also relaxed in r²SCAN, and count where it finds them clearly lower. A still lower one isn't ruled out.", "A shallow level's depth isn't the hybrid's own, since the model takes its mass and permittivity from the study in r²SCAN."], "caution": "Some of these results are doubtful; see the notes after them.", "values": {"host_band_gap_eV": 1.0, "stable_charges": [0, -1, -2], "transition_levels": [{"charges": "0/-1", "above_valence_band_eV": 0.02, "below_conduction_band_eV": 0.97, "kind": "shallow acceptor"}, {"charges": "-1/-2", "above_valence_band_eV": 0.08, "below_conduction_band_eV": 0.91, "kind": "shallow acceptor"}]}, "structure": {"cell": {"a": 5.346, "c": 7.391}, "sites": [["Ca", "4a", 0, 0, 0.25], ["B", "8h", 0.1385, 0.6385, 0], ["C", "8h", 0.3404, 0.8404, 0]], "relaxed_in": "r²SCAN", "starting_structure": "a calculated one from the Materials Project"}, "ground_state": {"method": "r²SCAN", "program": "our DFT code", "energy_above_hull_meV_per_atom": 0, "magnetic_order": "none"}, "notes_on_the_results": {"notes": ["VASP then ran HSE06 on two of the defect's structures and on the perfect cell, with the atoms held. Those are the states that were stable in r²SCAN or might become so, and the hybrid hasn't tested any other charge. The valence-band top is the perfect cell's highest level, moved by r²SCAN's step from its k-point to the true top, and the gap of 1.0 eV is HSE06's by our DFT code.", "As the Fermi level rises through the gap, the defect's charge goes from 0 to −1, then −2. (0/−1) is shallow: no deeper state of its hole was found, and a hydrogen-like model with a calculated band mass of 0.53 free-electron masses binds it by roughly 0.021 eV. (−1/−2) is shallow: no deeper state of its hole was found, and a hydrogen-like model with a calculated band mass of 0.53 free-electron masses binds it by roughly 0.083 eV. No positive state was found to be stable in the gap.", "Counting from the valence-band top, the study from r²SCAN's energies, in the same gap, has (0/−1) shallow, about 0.021 eV from the valence-band top by a hydrogen-like model; (−1/−2) shallow, about 0.083 eV from the valence-band top by a hydrogen-like model.", "At a charge of −2, its 8 nearest C (at first 2.73 Å away) move about 0.05 Å outwards, and its 8 nearest B (at first 2.77 Å away) move by under 0.05 Å on average.", "In HSE06 some of the charge is in a band at a charge of −1, so that state is left out.", "These further numbers aren't settled. A state at a charge of −1 isn't counted, since some of the charge is in a band. If it is counted, then by HSE06's own states, at −1 and −2, (−1/−2) lies 0.30 eV above the valence-band top. The energy of so spread a hole depends on the cell. At its one k-point, the perfect crystal's highest filled level lies 0.26 eV below the valence-band top, and the hole gains up to 0.15 eV by exchange with itself.", "The remaining notes are on the crystal's structure and ground state.", "At its size, the gap in r²SCAN is typically 20 to 40% too narrow, by our tests, and can be under half the real one."]}, "run_times": {"this_property": ["Our DFT code, r²SCAN single point (10 atoms, 5×5×5 k-mesh): 6 s on 4 vCPUs (AMD EPYC).", "Our DFT code, HSE06 single point with band energies (10 atoms, 5×5×5 k-mesh, bands at 6 k-points): 40 s on 16 vCPUs (AMD EPYC).", "Our DFT code, r²SCAN single point with band energies (10 atoms, 6×6×6 k-mesh, bands at 4 k-points): 8 s on 4 vCPUs (AMD EPYC).", "Our DFT code, r²SCAN DFPT Γ-point phonons, permittivity and Born charges with their ground state (10 atoms, 192 k-points, 9×9×9 k-mesh for the density and further k-points of its own for the field's response): 22 s on 16 vCPUs (AMD EPYC).", "pydefect, finite-size charge corrections, 7 runs: 2 to 3 s each on 4 vCPUs (AMD EPYC), summing to 15 s.", "Its runs, timed or not, include those on the perfect crystal, and the semilocal search for the defect's structures."]}}